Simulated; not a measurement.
{"formula": "AgCuSbS4", "space_group": "Imma", "property": "Mössbauer parameters", "of": {"nucleus": "121Sb"}, "method": {"name": "r²SCAN", "program": "dft", "known_error": "In our tests its isomer shifts missed 16 measured ones by 0.5 mm/s on average, and its quadrupole couplings missed 83 measured ones of various elements, three of them Sb's, by 10% in the median."}, "notes": ["The parameters are for atoms at rest. Velocities are for the γ ray of 37.13 keV. The coupling is eQVzz, for the ground level's tabulated quadrupole moment Q of −543 mb (Stone, IAEA, INDC(NDS)-0833, 2021).", "The hyperfine field rests on the calculated magnetic order, leaves out its orbital and dipolar parts, and isn't given as a value. At Sb in Pd₂MnSb it was 15% too large (Phys. Rev. C 13, OSTI 7362589).", "The isomer shift is against InSb, from the density at the nucleus by a straight line that is fitted to the measured shifts of 16 sites. In our tests that line put InSb itself at +0.47 mm/s, and not at zero. How well it ranks similar crystals hasn't been tested.", "Spin–orbit coupling is left out, which can move the gradients at and beside Sb. In our tests it moved some heavy elements' by next to nothing, and Bi's in Bi₂Se₃ by over half.", "The gradients are those of the magnetic state, whose order, uneven filling of the orbitals or slight distortion can give a site a gradient or an asymmetry that the structure's symmetry forbids.", "A range runs over a site's atoms, which the magnetic state makes differ.", "The remaining notes are on the crystal's structure and ground state.", "r²SCAN can give a metal moments that are too large, or that the real one lacks, and can choose the wrong order."], "structure": {"cell": {"a": 6.977, "b": 7.296, "c": 11.399}, "sites": [["Ag", "4e", 0, 0.25, 0.6699], ["Cu", "4c", 0.25, 0.25, 0.25], ["Sb", "4a", 0, 0, 0], ["S", "8h", 0, 0.0406, 0.2249], ["S", "8i", 0.2454, 0.25, 0.5051]], "relaxed_in": "r²SCAN", "starting_structure": "a calculated one from the Alexandria database"}, "values": {"sites": {"Sb": {"isomer_shift_mm_per_s": 0.8, "quadrupole_coupling_mm_per_s": 0.92, "Vzz_1e21_V_per_m2": -2.1, "asymmetry": {"from": 0.76, "to": 0.78}, "Vzz_axis": "at 45° to its shortest bond (to S)", "contact_hyperfine_field_T": null}}}, "ground_state": {"method": "r²SCAN", "program": "dft", "energy_above_hull_meV_per_atom": 78, "magnetic_order": "antiferromagnetic"}, "notes_on_the_results": {"notes": ["At Sb the calculation gives a contact hyperfine field of zero.", "By Löwdin's projections, Sb's valence shell holds 1.49 s and 2.43 p electrons, of which the p orbital along the axis of Vzz holds 0.82 electrons, and the two across it 0.81 each on average. These counts move charge from anions to cations, so they compare only between sites with like neighbours, and to about 0.03 electron. In our tests an imbalance of under 0.2 electron followed the gradient poorly. In a few test crystals an s electron was worth about −19 mm/s of shift, and a p electron +1."]}, "run_times": {"this_property": ["r²SCAN single point with electric field gradients, 2 runs (28 atoms, spin-polarised): 42 s (108 k-points) and 76 s (192 k-points) on 16 vCPUs (AMD EPYC).", "r²SCAN single point (28 atoms, 192 k-points, spin-polarised): 1.7 min on 16 vCPUs (AMD EPYC).", "Together these used 58 vCPU-minutes."]}}